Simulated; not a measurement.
{"material": "ZrGe on CdTe(001)", "family": "metallic compounds on III–V and II–VI semiconductors", "design": {"semiconductor": "CdTe", "face": "(001)", "contact": "ZrGe"}, "name": "ZrGe on CdTe(001)", "semiconductor": "CdTe", "semiconductor_face": "(001)", "contact": "ZrGe", "contact_structure": "FeB type", "contact_space_group": "Pnma", "spin": "none, so any magnetic order is left out", "terminating_element": null, "segregated_element": null, "method": "Periodic cells of alternating semiconductor and contact, each with two interfaces and its own orientation of the contact, which takes the strain. The learned potential PET-MAD chose each cell's endings and arrangement. Our DFT code then relaxed all but the semiconductor's middle in r²SCAN (PAW, 480 eV). A barrier joins r²SCAN's Fermi level to the bulk's HSE06 band edges through the electrostatic potential in that middle, with spin–orbit coupling in the valence edge. It and the interface energy are means of the cell's two interfaces. The interface energy is against the bulk semiconductor and the strained contact, whose strain energy is the learned potential's, at the chemical potentials given, which are in the middle of any range that is left free, and against the pure element for any added atoms. That with no reservoir has each cell at the potentials that favour it least, of those that the two crystals allow. A relaxation has settled once its forces are under 0.12 eV/Å and the next step promises under 0.03 eV, or once they are under 0.35 eV/Å and two steps have gained under 0.03 eV.", "check_against_measurements": {"summary": "This method failed its comparison with measurements on such contacts. Against 47 published barriers of cleanly laid contacts on III–V crystals, nearly all pure metals and two on an antimony-covered face, it was 0.30 eV off (root mean square), and 0.19 eV too low on average. The difference between two contacts on one crystal was 0.22 eV off, which is worse than the 0.17 eV of predicting none, though the difference between two semiconductors under one metal did beat that. These compounds, the ordered alloys and interface energies are unchecked. So these values are this method's, and aren't known to be a real contact's.", "properties": {}}, "notes": ["every interface is clean and at 0 K; the search lets the outer 3 to 4 Å of each crystal mix, which for a reactive metal can take up most or all of the contact, as that may be only 11 Å thick", "the search is short and can miss the lowest arrangement, and the barriers have no image lowering or band bending", "the k-mesh is shifted to leave out the zone's centre, so states at a band's very edge aren't sampled; a negative barrier means that the Fermi level lies in the band, and its size is rough", "VASP supplied the band edges' small steps from the k-mesh to the true extrema, and the spin–orbit shift", "the comparison with measurements above has no II–VI crystal; in a separate one, electron barriers on ZnS, ZnTe and CdTe were nearly 0.4 eV too low"], "caution": "Some of these results are doubtful; see the notes after them.", "electron_barrier_eV": 0.51, "hole_barrier_eV": 0.74, "hse06_band_gap_eV": 1.24, "interface_energy_J_per_m2": 0.57, "interface_energy_with_no_reservoir_J_per_m2": 1.37, "values_are": "means over the cells", "cells_without_a_result": 0, "barrier_standard_error_eV": 0.17, "barrier_standard_error_is": "from the difference between a cell's two interfaces", "chemical_potentials_against_the_elements_eV": {"Cd": -0.57, "Te": -0.57, "Zr": -0.88, "Ge": -0.88}, "cells": [{"contact_face": "(100)", "contact_strains_percent": [6.2, -4.2], "area_angstrom2": 107.6, "formula": "Cd35Ge40Te44Zr50", "electron_barrier_eV": 0.57, "hole_barrier_eV": 0.67, "interface_energy_J_per_m2": 0.36, "rough_electron_barriers_at_the_semiconductors_upper_and_lower_faces_from_the_field_in_its_middle_eV": [0.45, 0.7], "k_mesh": [4, 2, 1], "largest_force_eV_per_angstrom": 0.054, "relaxation_settled": true, "thickest_mixed_layer_angstrom": 0.0, "contact_atoms": 90, "contact_atoms_over_3.6_angstrom_from_the_semiconductors": 70, "structure_from_the_learned_potential": {"lattice_angstrom": [[4.639, 4.639, 0.0], [-13.917, 9.278, 0.0], [-5.579, 4.424, 42.063]], "species": ["Ge", "Ge", "Ge", "Ge", "Ge", "Ge", "Ge", "Ge", "Ge", "Ge", "Zr", "Zr", "Zr", "Zr", "Zr", "Zr", "Zr", "Zr", "Zr", "Zr", "Te", "Te", "Te", "Te", "Te", "Cd", "Te", "Te", "Cd", "Cd", "Cd", "Cd", "Te", "Te", "Te", "Te", "Te", "Cd", "Cd", "Cd", "Cd", "Cd", "Te", "Te", "Te", "Te", "Te", "Cd", "Cd", "Cd", "Cd", "Cd", "Te", "Te", "Te", "Te", "Te", "Cd", "Cd", "Cd", "Cd", "Cd", "Te", "Te", "Te", "Te", "Te", "Cd", "Cd", "Cd", "Cd", "Cd", "Te", "Te", "Te", "Te", "Te", "Cd", "Cd", "Cd", "Cd", "Cd", "Te", "Te", "Te", "Te", "Te", "Cd", "Cd", "Cd", "Cd", "Cd", "Te", "Te", "Te", "Te", "Te", "Te", "Te", "Zr", "Zr", "Zr", "Zr", "Zr", "Zr", "Zr", "Zr", "Zr", "Zr", "Ge", "Ge", "Ge", "Ge", "Ge", "Ge", "Ge", "Ge", "Ge", "Ge", "Zr", "Zr", "Zr", "Zr", "Zr", "Zr", "Zr", "Zr", "Zr", "Zr", "Ge", "Ge", "Ge", "Ge", "Ge", "Ge", "Ge", "Ge", "Ge", "Ge", "Zr", "Zr", "Zr", "Zr", "Zr", "Zr", "Zr", "Zr", "Zr", "Zr", "Ge", "Ge", "Ge", "Ge", "Ge", "Ge", "Ge", "Ge", "Ge", "Ge", "Zr", "Zr", "Zr", "Zr", "Zr", "Zr", "Zr", "Zr", "Zr", "Zr"], "cartesian_positions_angstrom": [[-3.797, 7.933, -15.928], [-7.519, 8.864, -15.92], [-0.095, 6.95, -15.905], [-11.215, 9.763, -15.891], [-1.018, 1.387, -15.88], [-5.386, 10.136, -15.15], [1.07, 2.697, -15.094], [-9.084, 11.042, -15.106], [-2.686, 3.63, -15.1], [-6.314, 4.55, -15.113], [-2.219, 6.252, -14.403], [-5.916, 7.217, -14.41], [1.503, 5.307, -14.342], [-13.316, 9.014, -14.335], [-9.608, 8.11, -14.351], [-11.025, 11.251, -13.242], [-7.238, 10.38, -13.212], [-0.917, 2.929, -13.21], [-3.562, 9.507, -13.195], [-4.578, 3.864, -13.027], [-4.091, 6.686, -12.26], [-0.389, 5.663, -12.201], [-7.717, 7.668, -12.175], [3.406, 4.731, -12.102], [-11.476, 8.501, -12.12], [-9.135, 10.649, -10.863], [-2.633, 3.368, -10.937], [-6.581, 4.305, -10.925], [1.176, 2.588, -10.859], [-5.315, 10.26, -10.642], [4.317, 4.702, -9.096], [-4.499, 4.698, -8.902], [-9.28, 11.458, -8.148], [0.002, 2.625, -8.208], [-9.318, 7.215, -8.376], [-4.644, 7.314, -8.216], [-0.056, 6.682, -8.163], [-6.757, 11.562, -6.576], [-2.362, 6.989, -6.569], [-7.01, 6.93, -6.68], [2.254, 2.29, -6.508], [-2.513, 2.343, -6.5], [-11.598, 9.278, -4.92], [-2.32, 9.278, -4.92], [-6.959, 9.278, -4.92], [2.32, 4.639, -4.92], [-2.32, 4.639, -4.92], [-4.639, 9.278, -3.28], [0.0, 4.639, -3.28], [-4.639, 4.639, -3.28], [-9.278, 9.278, -3.28], [0.0, 0.0, -3.28], [-9.278, 6.959, -1.64], [0.0, 6.959, -1.64], [-4.639, 6.959, -1.64], [-9.278, 11.598, -1.64], [0.0, 2.32, -1.64], [-2.32, 6.959, 0.0], [2.32, 2.32, 0.0], [-2.32, 2.32, 0.0], [-6.959, 6.959, 0.0], [-6.959, 11.598, 0.0], [-2.32, 9.278, 1.64], [2.32, 4.639, 1.64], [-2.32, 4.639, 1.64], [-6.959, 9.278, 1.64], [-11.598, 9.278, 1.64], [0.0, 4.639, 3.28], [-9.278, 9.278, 3.28], [0.0, 0.0, 3.28], [-4.639, 4.639, 3.28], [-4.639, 9.278, 3.28], [0.0, 6.959, 4.92], [-9.278, 11.598, 4.92], [0.0, 2.32, 4.92], [-4.639, 6.959, 4.92], [-9.278, 6.959, 4.92], [2.318, 2.368, 6.512], [-6.891, 6.767, 6.597], [-6.944, 11.372, 6.493], [-2.32, 2.636, 6.532], [-2.298, 6.974, 6.642], [-11.845, 9.164, 7.958], [2.43, 4.794, 8.008], [-2.774, 9.249, 8.265], [-2.634, 4.743, 8.359], [-6.827, 9.153, 8.283], [-0.054, 4.637, 9.199], [-9.412, 9.231, 9.178], [4.586, 4.625, 9.868], [-5.771, 9.749, 10.925], [-2.231, 9.254, 10.983], [0.464, 2.603, 11.096], [-9.561, 11.241, 11.102], [-4.554, 6.829, 12.322], [-0.81, 6.024, 12.329], [-8.289, 7.775, 12.33], [-11.901, 8.726, 12.466], [2.82, 5.062, 12.483], [-11.501, 11.527, 13.339], [-7.8, 10.583, 13.401], [-4.102, 9.636, 13.438], [-1.197, 3.17, 13.455], [-5.134, 4.142, 13.479], [-2.695, 6.495, 14.532], [-6.4, 7.423, 14.535], [0.998, 5.612, 14.606], [-10.059, 8.338, 14.6], [0.117, 0.011, 14.615], [-3.122, 3.886, 15.26], [-9.593, 11.3, 15.312], [-5.882, 10.372, 15.337], [0.65, 2.955, 15.356], [-6.85, 4.831, 15.379], [-4.301, 8.132, 16.102], [-0.599, 7.243, 16.118], [-11.683, 9.994, 16.12], [-7.967, 9.072, 16.121], [-1.498, 1.677, 16.122], [-7.496, 11.958, 17.019], [-8.436, 6.405, 17.024], [2.715, 3.633, 17.021], [-1.032, 4.554, 17.006], [-4.726, 5.469, 17.012], [-9.801, 9.668, 18.075], [-6.095, 8.735, 18.086], [0.402, 1.318, 18.072], [-3.33, 2.244, 18.074], [-2.409, 7.812, 18.083], [-5.68, 11.369, 19.008], [-6.611, 5.803, 19.002], [-9.383, 12.294, 19.001], [0.809, 3.954, 18.988], [-2.908, 4.87, 18.992], [-11.906, 8.953, 19.675], [-8.198, 8.02, 19.684], [2.93, 5.245, 19.669], [-0.789, 6.167, 19.675], [-4.495, 7.088, 19.688], [-7.774, 10.658, 20.633], [-4.066, 9.729, 20.633], [2.43, 2.318, 20.621], [-1.287, 3.243, 20.621], [-5.002, 4.164, 20.628], [-10.093, 8.338, 21.652], [-6.385, 7.406, 21.66], [0.11, -0.004, 21.64], [1.034, 5.564, 21.643], [-2.677, 6.483, 21.655], [-5.879, 10.334, 22.607], [-6.813, 4.768, 22.609], [-9.592, 11.275, 22.595], [0.61, 2.927, 22.588], [-3.104, 3.847, 22.595], [-11.711, 9.979, 23.265], [-7.999, 9.041, 23.281], [-1.506, 1.633, 23.269], [-0.584, 7.195, 23.284], [-4.29, 8.112, 23.294], [-7.486, 11.989, 24.199], [-8.419, 6.414, 24.217], [2.713, 3.646, 24.183], [-1.002, 4.568, 24.188], [-4.71, 5.484, 24.211], [-9.824, 9.671, 25.244], [-6.118, 8.697, 25.271], [0.392, 1.327, 25.243], [-3.322, 2.247, 25.257], [-2.398, 7.78, 25.283]]}, "structure_relaxed_in_r2scan": {"lattice_angstrom": [[4.639, 4.639, 0.0], [-13.917, 9.278, 0.0], [-5.57, 4.436, 42.1]], "species": ["Ge", "Ge", "Ge", "Ge", "Ge", "Ge", "Ge", "Ge", "Ge", "Ge", "Zr", "Zr", "Zr", "Zr", "Zr", "Zr", "Zr", "Zr", "Zr", "Zr", "Te", "Te", "Te", "Te", "Te", "Cd", "Te", "Te", "Cd", "Cd", "Cd", "Cd", "Te", "Te", "Te", "Te", "Te", "Cd", "Cd", "Cd", "Cd", "Cd", "Te", "Te", "Te", "Te", "Te", "Cd", "Cd", "Cd", "Cd", "Cd", "Te", "Te", "Te", "Te", "Te", "Cd", "Cd", "Cd", "Cd", "Cd", "Te", "Te", "Te", "Te", "Te", "Cd", "Cd", "Cd", "Cd", "Cd", "Te", "Te", "Te", "Te", "Te", "Cd", "Cd", "Cd", "Cd", "Cd", "Te", "Te", "Te", "Te", "Te", "Cd", "Cd", "Cd", "Cd", "Cd", "Te", "Te", "Te", "Te", "Te", "Te", "Te", "Zr", "Zr", "Zr", "Zr", "Zr", "Zr", "Zr", "Zr", "Zr", "Zr", "Ge", "Ge", "Ge", "Ge", "Ge", "Ge", "Ge", "Ge", "Ge", "Ge", "Zr", "Zr", "Zr", "Zr", "Zr", "Zr", "Zr", "Zr", "Zr", "Zr", "Ge", "Ge", "Ge", "Ge", "Ge", "Ge", "Ge", "Ge", "Ge", "Ge", "Zr", "Zr", "Zr", "Zr", "Zr", "Zr", "Zr", "Zr", "Zr", "Zr", "Ge", "Ge", "Ge", "Ge", "Ge", "Ge", "Ge", "Ge", "Ge", "Ge", "Zr", "Zr", "Zr", "Zr", "Zr", "Zr", "Zr", "Zr", "Zr", "Zr"], "cartesian_positions_angstrom": [[-3.795, 7.994, -16.021], [-7.511, 8.923, -16.008], [-0.098, 7.006, -16.011], [-11.214, 9.822, -15.976], [-1.023, 1.446, -15.975], [-5.389, 10.096, -15.165], [1.05, 2.654, -15.122], [-9.098, 11.007, -15.118], [-2.703, 3.596, -15.137], [-6.322, 4.52, -15.137], [-2.239, 6.221, -14.514], [-5.931, 7.176, -14.51], [1.483, 5.276, -14.458], [-13.348, 8.993, -14.448], [-9.623, 8.081, -14.458], [-11.038, 11.261, -13.249], [-7.223, 10.384, -13.216], [-0.946, 2.951, -13.223], [-3.547, 9.471, -13.201], [-4.568, 3.879, -13.043], [-4.098, 6.685, -12.371], [-0.399, 5.694, -12.348], [-7.733, 7.664, -12.286], [3.36, 4.721, -12.215], [-11.49, 8.509, -12.226], [-9.14, 10.642, -10.872], [-2.613, 3.418, -10.915], [-6.594, 4.316, -10.904], [1.056, 2.583, -10.882], [-5.244, 10.213, -10.652], [4.46, 4.687, -8.767], [-4.51, 4.657, -8.884], [-9.281, 11.382, -8.108], [-0.019, 2.652, -8.162], [-9.297, 7.26, -8.393], [-4.651, 7.295, -8.243], [-0.087, 6.633, -8.152], [-6.705, 11.556, -6.568], [-2.395, 6.991, -6.574], [-7.002, 6.926, -6.69], [2.242, 2.298, -6.484], [-2.585, 2.345, -6.472], [-11.598, 9.278, -4.92], [-2.32, 9.278, -4.92], [-6.959, 9.278, -4.92], [2.32, 4.639, -4.92], [-2.32, 4.639, -4.92], [-4.639, 9.278, -3.28], [0.0, 4.639, -3.28], [-4.639, 4.639, -3.28], [-9.278, 9.278, -3.28], [0.0, 0.0, -3.28], [-9.278, 6.959, -1.64], [0.0, 6.959, -1.64], [-4.639, 6.959, -1.64], [-9.278, 11.598, -1.64], [0.0, 2.32, -1.64], [-2.32, 6.959, 0.0], [2.32, 2.32, 0.0], [-2.32, 2.32, 0.0], [-6.959, 6.959, 0.0], [-6.959, 11.598, 0.0], [-2.32, 9.278, 1.64], [2.32, 4.639, 1.64], [-2.32, 4.639, 1.64], [-6.959, 9.278, 1.64], [-11.598, 9.278, 1.64], [0.0, 4.639, 3.28], [-9.278, 9.278, 3.28], [0.0, 0.0, 3.28], [-4.639, 4.639, 3.28], [-4.639, 9.278, 3.28], [0.0, 6.959, 4.92], [-9.278, 11.598, 4.92], [0.0, 2.32, 4.92], [-4.639, 6.959, 4.92], [-9.278, 6.959, 4.92], [2.316, 2.374, 6.51], [-6.912, 6.769, 6.574], [-6.943, 11.362, 6.488], [-2.324, 2.634, 6.513], [-2.311, 6.929, 6.626], [-11.847, 9.161, 7.941], [2.445, 4.802, 8.004], [-2.701, 9.225, 8.236], [-2.643, 4.715, 8.363], [-6.793, 9.142, 8.263], [-0.051, 4.579, 9.138], [-9.387, 9.325, 9.072], [4.599, 4.624, 9.877], [-5.804, 9.753, 10.951], [-2.32, 9.265, 10.97], [0.486, 2.597, 11.073], [-9.535, 11.25, 11.082], [-4.59, 6.816, 12.436], [-0.838, 6.01, 12.407], [-8.266, 7.776, 12.455], [-11.893, 8.739, 12.567], [2.843, 5.073, 12.578], [-11.48, 11.534, 13.358], [-7.79, 10.615, 13.404], [-4.068, 9.629, 13.437], [-1.163, 3.176, 13.448], [-5.156, 4.12, 13.474], [-2.703, 6.49, 14.643], [-6.414, 7.396, 14.67], [0.997, 5.569, 14.694], [-10.073, 8.315, 14.709], [0.114, -0.016, 14.705], [-3.119, 3.855, 15.273], [-9.583, 11.257, 15.344], [-5.88, 10.324, 15.343], [0.654, 2.913, 15.38], [-6.849, 4.786, 15.407], [-4.29, 8.199, 16.189], [-0.574, 7.306, 16.182], [-11.673, 10.064, 16.202], [-7.966, 9.146, 16.204], [-1.487, 1.742, 16.189], [-7.476, 12.013, 17.03], [-8.424, 6.454, 17.03], [2.731, 3.683, 17.026], [-1.013, 4.609, 17.002], [-4.712, 5.515, 17.016], [-9.803, 9.699, 18.168], [-6.095, 8.763, 18.173], [0.403, 1.347, 18.16], [-3.323, 2.273, 18.152], [-2.398, 7.834, 18.166], [-5.673, 11.391, 19.016], [-6.603, 5.825, 19.012], [-9.378, 12.324, 19.01], [0.814, 3.984, 18.995], [-2.896, 4.899, 18.996], [-11.919, 8.904, 19.72], [-8.21, 7.969, 19.729], [2.918, 5.201, 19.712], [-0.797, 6.122, 19.717], [-4.504, 7.04, 19.732], [-7.783, 10.611, 20.587], [-4.073, 9.683, 20.59], [2.419, 2.271, 20.577], [-1.294, 3.2, 20.581], [-5.005, 4.122, 20.588], [-10.108, 8.293, 21.708], [-6.396, 7.363, 21.718], [0.095, -0.048, 21.697], [1.026, 5.525, 21.701], [-2.684, 6.442, 21.712], [-5.891, 10.286, 22.572], [-6.821, 4.719, 22.582], [-9.602, 11.225, 22.561], [0.601, 2.881, 22.56], [-3.113, 3.801, 22.571], [-11.712, 10.014, 23.275], [-8.001, 9.073, 23.285], [-1.501, 1.663, 23.285], [-0.572, 7.215, 23.299], [-4.283, 8.135, 23.304], [-7.486, 12.021, 24.118], [-8.422, 6.442, 24.135], [2.716, 3.672, 24.111], [-0.998, 4.592, 24.126], [-4.709, 5.506, 24.145], [-9.817, 9.725, 25.247], [-6.11, 8.752, 25.26], [0.401, 1.382, 25.257], [-3.311, 2.298, 25.273], [-2.383, 7.828, 25.286]]}}, {"contact_face": "(001)", "contact_strains_percent": [3.2, -6.2], "area_angstrom2": 107.6, "formula": "Cd34Ge36Te41Zr40", "electron_barrier_eV": 0.44, "hole_barrier_eV": 0.8, "interface_energy_J_per_m2": 0.78, "rough_electron_barriers_at_the_semiconductors_upper_and_lower_faces_from_the_field_in_its_middle_eV": [0.12, 0.77], "k_mesh": [4, 4, 1], "largest_force_eV_per_angstrom": 0.072, "relaxation_settled": true, "thickest_mixed_layer_angstrom": 0.0, "contact_atoms": 76, "contact_atoms_over_3.6_angstrom_from_the_semiconductors": 54, "structure_from_the_learned_potential": {"lattice_angstrom": [[4.639, 9.278, 0.0], [-9.278, 4.639, 0.0], [-3.413, 3.206, 38.487]], "species": ["Zr", "Zr", "Zr", "Zr", "Ge", "Ge", "Ge", "Ge", "Ge", "Ge", "Ge", "Zr", "Ge", "Zr", "Zr", "Zr", "Zr", "Zr", "Zr", "Zr", "Ge", "Ge", "Te", "Te", "Te", "Te", "Cd", "Te", "Cd", "Cd", "Cd", "Te", "Te", "Te", "Te", "Te", "Cd", "Cd", "Cd", "Cd", "Cd", "Te", "Te", "Te", "Te", "Te", "Cd", "Cd", "Cd", "Cd", "Cd", "Te", "Te", "Te", "Te", "Te", "Cd", "Cd", "Cd", "Cd", "Cd", "Te", "Te", "Te", "Te", "Te", "Cd", "Cd", "Cd", "Cd", "Cd", "Te", "Te", "Te", "Te", "Te", "Cd", "Cd", "Cd", "Cd", "Cd", "Te", "Te", "Te", "Te", "Te", "Cd", "Cd", "Cd", "Cd", "Cd", "Te", "Te", "Te", "Te", "Te", "Te", "Ge", "Ge", "Zr", "Zr", "Zr", "Zr", "Zr", "Zr", "Zr", "Ge", "Ge", "Zr", "Ge", "Ge", "Ge", "Ge", "Ge", "Ge", "Zr", "Zr", "Zr", "Zr", "Zr", "Zr", "Zr", "Zr", "Ge", "Ge", "Ge", "Ge", "Ge", "Ge", "Ge", "Ge", "Zr", "Zr", "Zr", "Zr", "Zr", "Zr", "Zr", "Zr", "Ge", "Ge", "Ge", "Ge", "Ge", "Ge", "Ge", "Ge", "Zr", "Zr", "Zr", "Zr"], "cartesian_positions_angstrom": [[-8.547, 5.541, -15.77], [1.875, 9.041, -15.716], [-1.575, 7.874, -15.704], [-5.06, 6.747, -15.711], [-7.441, 8.049, -15.522], [-1.636, 2.252, -15.51], [-0.56, 10.406, -15.488], [-3.924, 9.264, -15.496], [-5.179, 12.754, -14.52], [-6.304, 4.632, -14.502], [-2.83, 5.768, -14.433], [-6.207, 10.252, -14.435], [0.708, 6.977, -14.401], [-0.421, 4.457, -14.401], [-3.922, 3.22, -14.325], [-2.817, 11.47, -14.122], [-3.671, 8.186, -13.011], [-0.075, 9.368, -12.996], [-7.178, 6.996, -12.999], [-1.272, 1.124, -12.977], [-1.21, 6.81, -12.8], [-4.695, 5.523, -12.714], [-8.083, 4.514, -11.806], [-6.094, 9.34, -11.724], [-0.35, 3.455, -11.703], [-2.301, 10.215, -11.418], [-4.062, 2.828, -11.329], [1.982, 8.748, -11.068], [-4.445, 9.193, -9.351], [-0.112, 0.058, -9.31], [0.091, 9.27, -8.868], [-4.552, 2.669, -8.368], [-4.597, 6.679, -8.319], [-0.137, 6.655, -8.273], [-4.704, 11.562, -7.94], [0.053, 2.531, -8.168], [2.038, 6.938, -6.512], [-2.221, 2.339, -6.566], [-2.385, 6.945, -6.58], [-2.213, 11.626, -6.544], [-6.868, 6.957, -6.621], [2.32, 9.278, -4.92], [-2.32, 4.639, -4.92], [-2.32, 9.278, -4.92], [-6.959, 4.639, -4.92], [-6.959, 9.278, -4.92], [-4.639, 9.278, -3.28], [0.0, 0.0, -3.28], [0.0, 4.639, -3.28], [0.0, 9.278, -3.28], [-4.639, 4.639, -3.28], [-4.639, 11.598, -1.64], [0.0, 2.32, -1.64], [0.0, 6.959, -1.64], [0.0, 11.598, -1.64], [-4.639, 6.959, -1.64], [-2.32, 6.959, 0.0], [-2.32, 11.598, 0.0], [-6.959, 6.959, 0.0], [2.32, 6.959, 0.0], [-2.32, 2.32, 0.0], [-2.32, 9.278, 1.64], [-6.959, 4.639, 1.64], [-6.959, 9.278, 1.64], [2.32, 9.278, 1.64], [-2.32, 4.639, 1.64], [0.0, 4.639, 3.28], [0.0, 9.278, 3.28], [-4.639, 4.639, 3.28], [-4.639, 9.278, 3.28], [0.0, 0.0, 3.28], [0.0, 6.959, 4.92], [0.0, 11.598, 4.92], [-4.639, 6.959, 4.92], [-4.639, 11.598, 4.92], [0.0, 2.32, 4.92], [-6.934, 7.132, 6.599], [2.349, 6.813, 6.544], [-2.316, 2.278, 6.474], [-2.335, 7.086, 6.532], [-2.333, 11.454, 6.532], [2.255, 9.223, 8.066], [-2.378, 4.647, 8.046], [-6.93, 4.611, 8.024], [-2.465, 9.257, 8.371], [-6.86, 9.357, 8.474], [-0.023, 0.561, 9.409], [-4.634, 4.044, 9.588], [-0.134, 5.014, 9.702], [-0.028, 9.226, 9.782], [-4.596, 9.091, 10.547], [-0.098, 2.694, 11.272], [0.652, 11.253, 11.633], [-1.533, 6.667, 11.836], [1.963, 7.739, 11.845], [-5.132, 5.664, 11.855], [-3.82, 13.339, 11.991], [-6.323, 9.131, 13.007], [-2.763, 10.315, 13.028], [-1.578, 0.84, 13.066], [-0.349, 8.933, 13.186], [-3.837, 7.762, 13.215], [-7.414, 6.522, 13.255], [-4.705, 4.522, 14.555], [2.183, 6.811, 14.564], [-1.288, 5.697, 14.597], [-2.34, 3.165, 14.604], [1.041, 4.297, 14.647], [-3.547, 12.606, 14.666], [-4.686, 10.124, 14.675], [-1.14, 11.299, 14.707], [3.411, 9.023, 15.652], [-3.551, 6.708, 15.724], [-0.057, 7.876, 15.716], [-6.994, 5.527, 15.762], [-0.138, 2.239, 15.927], [1.066, 10.386, 15.94], [-5.938, 8.034, 15.953], [-2.426, 9.194, 15.966], [0.812, 5.292, 17.285], [-2.672, 4.111, 17.261], [-5.001, 11.076, 17.298], [-1.534, 12.247, 17.322], [-1.578, 6.619, 17.439], [-5.046, 5.458, 17.452], [1.909, 7.792, 17.428], [-8.555, 4.303, 17.455], [-0.406, 3.152, 18.504], [-3.904, 1.99, 18.513], [-6.222, 8.944, 18.527], [-2.742, 10.106, 18.536], [-7.314, 6.431, 18.676], [3.121, 9.925, 18.641], [-3.839, 7.602, 18.662], [-0.353, 8.759, 18.652], [-1.275, 5.719, 20.045], [-4.758, 4.554, 20.054], [2.204, 6.888, 20.053], [-3.6, 12.677, 20.062], [1.104, 4.384, 20.193], [-2.366, 3.211, 20.159], [-4.703, 10.177, 20.193], [-1.217, 11.332, 20.196], [-7.013, 5.526, 21.294], [3.424, 9.03, 21.259], [-3.54, 6.696, 21.256], [-0.057, 7.865, 21.259], [-0.101, 2.235, 21.401], [1.05, 10.357, 21.402], [-5.923, 8.038, 21.42], [-2.454, 9.2, 21.417]]}, "structure_relaxed_in_r2scan": {"lattice_angstrom": [[4.639, 9.278, 0.0], [-9.278, 4.639, 0.0], [-3.422, 3.205, 38.483]], "species": ["Zr", "Zr", "Zr", "Zr", "Ge", "Ge", "Ge", "Ge", "Ge", "Ge", "Ge", "Zr", "Ge", "Zr", "Zr", "Zr", "Zr", "Zr", "Zr", "Zr", "Ge", "Ge", "Te", "Te", "Te", "Te", "Cd", "Te", "Cd", "Cd", "Cd", "Te", "Te", "Te", "Te", "Te", "Cd", "Cd", "Cd", "Cd", "Cd", "Te", "Te", "Te", "Te", "Te", "Cd", "Cd", "Cd", "Cd", "Cd", "Te", "Te", "Te", "Te", "Te", "Cd", "Cd", "Cd", "Cd", "Cd", "Te", "Te", "Te", "Te", "Te", "Cd", "Cd", "Cd", "Cd", "Cd", "Te", "Te", "Te", "Te", "Te", "Cd", "Cd", "Cd", "Cd", "Cd", "Te", "Te", "Te", "Te", "Te", "Cd", "Cd", "Cd", "Cd", "Cd", "Te", "Te", "Te", "Te", "Te", "Te", "Ge", "Ge", "Zr", "Zr", "Zr", "Zr", "Zr", "Zr", "Zr", "Ge", "Ge", "Zr", "Ge", "Ge", "Ge", "Ge", "Ge", "Ge", "Zr", "Zr", "Zr", "Zr", "Zr", "Zr", "Zr", "Zr", "Ge", "Ge", "Ge", "Ge", "Ge", "Ge", "Ge", "Ge", "Zr", "Zr", "Zr", "Zr", "Zr", "Zr", "Zr", "Zr", "Ge", "Ge", "Ge", "Ge", "Ge", "Ge", "Ge", "Ge", "Zr", "Zr", "Zr", "Zr"], "cartesian_positions_angstrom": [[-8.521, 5.547, -15.775], [1.871, 9.032, -15.719], [-1.595, 7.87, -15.734], [-5.044, 6.74, -15.72], [-7.426, 8.066, -15.525], [-1.633, 2.253, -15.512], [-0.557, 10.418, -15.501], [-3.94, 9.294, -15.514], [-5.158, 12.77, -14.532], [-6.309, 4.62, -14.507], [-2.813, 5.756, -14.465], [-6.212, 10.29, -14.411], [0.7, 6.978, -14.447], [-0.398, 4.466, -14.392], [-3.928, 3.228, -14.335], [-2.824, 11.5, -14.09], [-3.671, 8.223, -13.029], [-0.093, 9.368, -13.018], [-7.186, 6.99, -12.999], [-1.305, 1.076, -12.964], [-1.212, 6.79, -12.834], [-4.686, 5.562, -12.779], [-8.077, 4.499, -11.803], [-6.128, 9.336, -11.728], [-0.409, 3.44, -11.716], [-2.307, 10.251, -11.409], [-3.949, 2.768, -11.354], [1.943, 8.689, -11.068], [-4.485, 9.207, -9.346], [-0.12, 0.084, -9.324], [0.094, 9.261, -8.891], [-4.547, 2.652, -8.358], [-4.601, 6.688, -8.329], [-0.137, 6.646, -8.258], [-4.707, 11.58, -7.945], [0.047, 2.544, -8.151], [2.035, 6.941, -6.514], [-2.236, 2.336, -6.57], [-2.39, 6.949, -6.584], [-2.214, 11.621, -6.55], [-6.872, 6.956, -6.622], [2.32, 9.278, -4.92], [-2.32, 4.639, -4.92], [-2.32, 9.278, -4.92], [-6.959, 4.639, -4.92], [-6.959, 9.278, -4.92], [-4.639, 9.278, -3.28], [0.0, 0.0, -3.28], [0.0, 4.639, -3.28], [0.0, 9.278, -3.28], [-4.639, 4.639, -3.28], [-4.639, 11.598, -1.64], [0.0, 2.32, -1.64], [0.0, 6.959, -1.64], [0.0, 11.598, -1.64], [-4.639, 6.959, -1.64], [-2.32, 6.959, 0.0], [-2.32, 11.598, 0.0], [-6.959, 6.959, 0.0], [2.32, 6.959, 0.0], [-2.32, 2.32, 0.0], [-2.32, 9.278, 1.64], [-6.959, 4.639, 1.64], [-6.959, 9.278, 1.64], [2.32, 9.278, 1.64], [-2.32, 4.639, 1.64], [0.0, 4.639, 3.28], [0.0, 9.278, 3.28], [-4.639, 4.639, 3.28], [-4.639, 9.278, 3.28], [0.0, 0.0, 3.28], [0.0, 6.959, 4.92], [0.0, 11.598, 4.92], [-4.639, 6.959, 4.92], [-4.639, 11.598, 4.92], [0.0, 2.32, 4.92], [-6.942, 7.137, 6.603], [2.341, 6.819, 6.541], [-2.319, 2.292, 6.49], [-2.334, 7.089, 6.532], [-2.33, 11.46, 6.539], [2.261, 9.226, 8.061], [-2.364, 4.663, 8.064], [-6.923, 4.615, 8.036], [-2.43, 9.263, 8.345], [-6.854, 9.361, 8.447], [-0.022, 0.557, 9.424], [-4.632, 4.051, 9.59], [-0.107, 5.019, 9.716], [-0.017, 9.218, 9.799], [-4.551, 9.041, 10.545], [-0.062, 2.705, 11.268], [0.615, 11.274, 11.631], [-1.516, 6.689, 11.85], [1.996, 7.755, 11.871], [-5.15, 5.652, 11.87], [-3.826, 13.366, 12.012], [-6.328, 9.11, 13.026], [-2.759, 10.297, 13.088], [-1.587, 0.874, 13.079], [-0.321, 8.944, 13.217], [-3.845, 7.756, 13.21], [-7.415, 6.498, 13.282], [-4.693, 4.483, 14.546], [2.181, 6.804, 14.575], [-1.281, 5.66, 14.574], [-2.345, 3.155, 14.651], [1.055, 4.295, 14.669], [-3.548, 12.592, 14.676], [-4.703, 10.122, 14.697], [-1.146, 11.291, 14.741], [3.413, 9.023, 15.678], [-3.545, 6.693, 15.718], [-0.063, 7.854, 15.738], [-6.989, 5.5, 15.784], [-0.126, 2.246, 15.953], [1.055, 10.38, 15.959], [-5.939, 8.026, 15.973], [-2.437, 9.192, 15.991], [0.807, 5.275, 17.306], [-2.674, 4.114, 17.298], [-4.991, 11.052, 17.31], [-1.53, 12.235, 17.336], [-1.587, 6.625, 17.414], [-5.052, 5.466, 17.427], [1.91, 7.785, 17.403], [-8.558, 4.306, 17.431], [-0.407, 3.132, 18.527], [-3.899, 1.968, 18.527], [-6.22, 8.924, 18.55], [-2.733, 10.084, 18.56], [-7.312, 6.411, 18.714], [3.124, 9.902, 18.687], [-3.836, 7.58, 18.692], [-0.345, 8.733, 18.688], [-1.29, 5.747, 20.004], [-4.762, 4.58, 20.013], [2.196, 6.907, 20.02], [-3.606, 12.692, 20.016], [1.093, 4.404, 20.179], [-2.375, 3.23, 20.154], [-4.715, 10.191, 20.171], [-1.224, 11.356, 20.186], [-7.013, 5.514, 21.313], [3.424, 9.022, 21.281], [-3.538, 6.694, 21.279], [-0.062, 7.857, 21.28], [-0.106, 2.246, 21.395], [1.042, 10.364, 21.369], [-5.929, 8.04, 21.406], [-2.466, 9.21, 21.394]]}}], "notes_on_the_results": {"notes": ["in cells 1 and 2 the two interfaces together are rich in the semiconductor's anions, as the search could choose among a face's endings and add atoms; a real contact with fewer to draw on could have another barrier", "the search could add or remove atoms at the chemical potentials given, as if from a reservoir, and the interface energy includes what that gained; had the two crystals been their only source, with pure elements left over, the same cells would give 1.37 J/m², or less if those elements reacted in turn", "the calculated gap is 0.2 to 0.4 eV narrower than the measured one"]}, "run_times": ["structure search with the learned potential PET-MAD, 2 runs (151 to 169 atoms): 851 to 997 s each on 16 vCPUs (AMD EPYC).", "r²SCAN relaxation in our DFT code (169 atoms): 215 s on 60 vCPUs (AMD EPYC).", "r²SCAN single point in our DFT code (169 atoms): 301 s on 60 vCPUs (AMD EPYC).", "r²SCAN relaxation in our DFT code (151 atoms): 331 s on 16 vCPUs (AMD EPYC).", "r²SCAN single point in our DFT code (151 atoms): 232 s on 60 vCPUs (AMD EPYC)."]}